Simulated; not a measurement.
{"material": "amorphous SiO₂/largely crystalline HfO₂ with an oxide layer of 75% Zr and 25% Na", "family": "dipole layers between amorphous silica and largely crystalline hafnia", "design": {"dopant": "Zr", "codopant": "Na", "share": 25}, "added_cations_1e14_per_cm2": {"Na": 1.81, "Zr": 5.44}, "method": "Learned potentials made this structure. NEP89 quenched the two films, and PET-MAD relaxed them, and then, with every mass set to 25 u, melted the middle of the stack at 5000 K, held it at 3200 K for 4.5 ps, cooled it to 1400 K in 9 ps and then to 100 K, and relaxed it. r²SCAN at 500 eV (PAW, Γ point, dipole correction) then relaxed it for up to 12 steps, towards 0.12 eV/Å. Atoms tagged 0 stayed where the potentials put them, and those tagged 2 moved as one body. The undoped stacks' and crystalline oxides' values were calculated beforehand in the DFT code, with the same PAW files. A threshold shift is the vacuum step of a blank, which is the same stack with a layer of HfO₂, less this stack's.", "check_against_measurements": "This method missed its check: for six elements, differences between mean shifts were 0.32 V off, where 0.25 was allowed and predicting no change gives 0.44. That supports a large change's direction, and not its size. The other quantities are unchecked. No measured shift was compared for Na. No measured shift was compared for Zr.", "limits": "There is no silicon channel, gate metal or fixed charge, and the layer was put at the interface by hand. The potentials have no explicit long-range electrostatics. PET-MAD's energies favour large dipoles more than r²SCAN's do, so it probably exaggerates differences between layers. The slab's free faces can set its gap. The melt's height is fixed by an assumed volume for each oxide, which the added thickness mostly repeats.", "note": "This is one small glass. Its step scatters from glass to glass by 0.6 to 1.2 V, depending on the layer, so only the mean of many is a prediction. A state's shares are as the DFT code divides it among the atoms, and another division would give other shares.", "zero_of_the_shifts": "The blank only adds HfO₂ to HfO₂, which should shift nothing, yet its vacuum step lies 0.26 ± 0.05 V from that of the stack with no layer, for an unknown cause. So the zero of these shifts is unsure by about that much, and those from the blank were mostly more negative than the measured ones.", "threshold_shift_of_all_cells_V": {"mean": -0.462, "standard_error": 0.076, "cells": 128, "mean_from_the_stack_with_no_layer": -0.198}, "r2SCAN": {"vacuum_step_hafnia_less_silica_eV": -1.775, "slab_gap_eV": 4.367, "highest_filled_state_shares": {"O": 0.95, "Si": 0.01, "Hf": 0.01, "Zr": 0.01, "Na": 0.0}, "lowest_empty_state_shares": {"O": 0.42, "Si": 0.0, "Hf": 0.42, "Zr": 0.15, "Na": 0.02}, "threshold_shift_V": 0.748, "largest_force_left_eV_per_angstrom": 0.441, "dopants": {"Na": {"effective_coordination_number": 4.32, "oxygen_bond_angstrom": 2.413, "share_of_its_oxygens_on_Si": 0.22, "share_of_its_oxygens_on_Hf": 0.78}, "Zr": {"effective_coordination_number": 4.93, "oxygen_bond_angstrom": 2.056, "share_of_its_oxygens_on_Si": 0.32, "share_of_its_oxygens_on_Hf": 0.6}}, "Si_O_Si_bridges": 44, "oxygens_on_one_Si": 9, "O_O_bonds": 0}, "structure_from_the_learned_potentials": {"cell_angstrom": [10.5, 10.5, 29.0], "elements": "O Si O Si O O O O O O Si O Si O O O O Si O Si O O O Si O O Si O O O O Si Si Si O O Si O Si O O O O O O O Si Si Si O Si O Si Si O Si O O O O Si O Si Si O O O O O O Si O O Hf O O O O O O O Hf O O Hf O O Hf Hf Hf Hf O O O O O Hf O O O O O Hf O Hf Hf Hf O Hf O Hf Hf O O O Hf O Hf Hf O O O O Hf O O O O O O Hf O O Hf O O Hf O O Hf Hf O O O O O Zr Zr O O O O O O Zr O O O Zr O Zr Na Zr O Na", "tags": "100011000101101101011011100110011111000111001110001001111000010000000100112112122211122211122211212112212121122112112112212212222112221121122211111111111111111111111", "positions_angstrom": [[0.79, 2.56, 10.812], [8.499, 0.38, 6.517], [6.005, 5.307, 8.11], [9.253, 5.872, 7.052], [5.89, 1.689, 12.111], [6.708, 3.554, 10.243], [2.183, 1.842, 8.298], [8.112, 10.235, 7.96], [0.698, 2.908, 6.378], [6.21, 8.834, 9.067], [9.8, 2.844, 7.225], [9.908, 6.484, 10.962], [0.996, 1.713, 9.398], [5.594, 0.103, 7.491], [5.2, 6.795, 10.718], [8.152, 0.17, 11.947], [1.512, 9.627, 7.967], [6.188, 8.051, 10.469], [10.091, 1.973, 8.561], [9.083, 7.42, 9.907], [4.334, 4.42, 9.703], [7.318, 10.379, 5.505], [6.617, 0.815, 9.938], [4.388, 5.394, 11.008], [7.988, 9.333, 16.261], [7.854, 5.862, 6.22], [1.434, 7.113, 6.203], [9.365, 8.442, 12.801], [2.659, 8.194, 9.969], [1.994, 0.681, 5.938], [9.397, 4.352, 7.591], [2.428, 0.48, 16.231], [9.457, 9.712, 11.774], [1.266, 1.226, 11.708], [0.122, 0.227, 12.365], [3.557, 8.477, 12.484], [5.011, 2.874, 6.302], [5.503, 6.865, 6.002], [4.252, 7.87, 6.01], [7.609, 7.311, 10.551], [3.353, 4.318, 14.687], [1.526, 0.411, 10.284], [9.069, 6.907, 8.316], [4.816, 9.271, 5.294], [9.559, 8.999, 10.272], [1.217, 7.616, 12.32], [6.293, 3.294, 11.825], [2.5, 8.381, 8.358], [2.096, 2.129, 6.694], [8.59, 2.023, 6.495], [2.619, 7.604, 11.513], [5.71, 4.23, 5.721], [5.738, 3.947, 8.986], [10.213, 7.043, 12.487], [5.973, 9.311, 11.513], [6.606, 0.324, 11.504], [7.378, 3.606, 12.977], [1.685, 7.072, 7.823], [0.053, 6.23, 6.084], [9.991, 10.393, 6.211], [1.025, 9.971, 6.437], [5.057, 4.355, 12.113], [6.66, 10.376, 8.673], [6.28, 5.552, 6.509], [3.852, 8.416, 7.477], [5.303, 1.534, 5.42], [3.381, 3.003, 6.268], [5.571, 2.79, 7.847], [1.128, 8.597, 5.608], [2.378, 1.697, 12.76], [5.718, 0.02, 5.868], [2.946, 6.941, 5.517], [6.387, 3.001, 17.909], [6.577, 0.116, 15.781], [6.427, 9.174, 21.886], [6.363, 5.509, 18.046], [9.925, 8.141, 18.013], [6.425, 3.927, 21.887], [1.15, 2.552, 19.769], [8.178, 3.601, 23.698], [8.177, 8.852, 23.699], [4.675, 5.041, 22.181], [2.966, 3.128, 18.166], [3.127, 0.427, 17.764], [9.85, 1.552, 19.584], [9.926, 9.175, 21.882], [1.184, 1.158, 23.646], [8.176, 10.29, 22.173], [1.102, 4.01, 18.259], [2.942, 1.546, 19.572], [8.121, 4.156, 18.24], [9.929, 1.2, 21.692], [4.678, 1.158, 23.645], [2.924, 3.928, 21.888], [5.401, 2.207, 15.112], [9.87, 0.174, 18.181], [4.678, 10.289, 22.174], [4.637, 0.106, 19.961], [1.174, 3.599, 23.706], [1.329, 0.048, 19.951], [8.22, 7.845, 19.863], [6.426, 6.451, 21.696], [2.926, 7.705, 23.277], [8.19, 5.309, 19.974], [2.926, 2.452, 23.273], [4.735, 4.126, 18.465], [9.927, 2.454, 23.274], [1.066, 4.491, 16.209], [1.046, 9.315, 18.33], [1.172, 8.852, 23.7], [1.176, 5.039, 22.18], [9.915, 6.744, 19.576], [3.25, 5.635, 17.791], [2.929, 1.205, 21.685], [1.148, 7.813, 19.846], [2.921, 6.808, 19.557], [4.672, 3.599, 23.701], [6.437, 6.782, 19.631], [4.681, 9.321, 18.326], [9.93, 3.924, 21.887], [8.169, 1.162, 23.643], [1.217, 5.288, 19.865], [1.182, 6.411, 23.65], [1.175, 10.291, 22.172], [6.421, 8.217, 18.202], [2.931, 6.455, 21.693], [2.925, 9.179, 21.891], [9.926, 6.45, 21.696], [8.178, 6.41, 23.651], [9.835, 5.543, 17.909], [6.438, 1.52, 19.558], [6.425, 1.201, 21.687], [4.678, 8.848, 23.699], [6.427, 7.702, 23.278], [1.171, 7.003, 15.672], [8.09, 0.116, 20.039], [9.927, 7.707, 23.275], [4.64, 5.321, 20.056], [4.645, 7.84, 19.857], [6.424, 2.453, 23.271], [8.178, 5.04, 22.178], [4.677, 6.408, 23.655], [9.864, 2.992, 18.042], [4.724, 2.635, 19.87], [6.053, 9.862, 14.025], [8.208, 4.535, 16.039], [10.16, 5.735, 15.74], [2.832, 5.915, 15.771], [2.974, 5.989, 11.479], [2.14, 2.021, 15.844], [3.302, 0.121, 14.89], [2.886, 8.328, 18.108], [9.927, 6.039, 13.718], [4.999, 9.361, 16.318], [4.332, 8.962, 14.264], [1.206, 9.968, 16.373], [8.11, 2.661, 19.752], [4.264, 7.099, 15.068], [3.43, 2.397, 14.364], [8.063, 1.491, 15.259], [8.216, 9.334, 18.329], [9.817, 10.262, 15.116], [7.2, 3.144, 14.911], [6.45, 0.292, 17.951], [6.333, 7.185, 16.22]]}, "structure_after_r2SCAN": {"cell_angstrom": [10.5, 10.5, 29.0], "elements": "O Si O Si O O O O O O Si O Si O O O O Si O Si O O O Si O O Si O O O O Si Si Si O O Si O Si O O O O O O O Si Si Si O Si O Si Si O Si O O O O Si O Si Si O O O O O O Si O O Hf O O O O O O O Hf O O Hf O O Hf Hf Hf Hf O O O O O Hf O O O O O Hf O Hf Hf Hf O Hf O Hf Hf O O O Hf O Hf Hf O O O O Hf O O O O O O Hf O O Hf O O Hf O O Hf Hf O O O O O Zr Zr O O O O O O Zr O O O Zr O Zr Na Zr O Na", "tags": "100011000101101101011011100110011111000111001110001001111000010000000100112112122211122211122211212112212121122112112112212212222112221121122211111111111111111111111", "positions_angstrom": [[0.852, 2.548, 10.803], [8.499, 0.38, 6.517], [6.005, 5.307, 8.11], [9.253, 5.872, 7.052], [5.906, 1.797, 12.074], [6.806, 3.55, 10.129], [2.183, 1.842, 8.298], [8.112, 10.235, 7.96], [0.698, 2.908, 6.378], [6.259, 8.793, 9.016], [9.8, 2.844, 7.225], [9.977, 6.441, 10.911], [0.994, 1.71, 9.383], [5.594, 0.103, 7.491], [5.258, 6.731, 10.614], [8.329, 0.214, 11.644], [1.512, 9.627, 7.967], [6.255, 7.972, 10.376], [10.091, 1.973, 8.561], [9.16, 7.404, 9.878], [4.33, 4.371, 9.71], [7.318, 10.379, 5.505], [6.478, 0.659, 10.042], [4.452, 5.372, 10.987], [8.654, 9.343, 15.646], [7.854, 5.862, 6.22], [1.434, 7.113, 6.203], [9.411, 8.468, 12.674], [2.732, 8.164, 9.933], [1.994, 0.681, 5.938], [9.397, 4.352, 7.591], [3.172, 0.39, 15.674], [9.598, 9.731, 11.645], [1.404, 1.209, 11.641], [0.27, 0.208, 12.332], [3.628, 8.474, 12.377], [5.011, 2.874, 6.302], [5.503, 6.865, 6.002], [4.252, 7.87, 6.01], [7.692, 7.295, 10.539], [4.104, 4.167, 14.369], [1.533, 0.383, 10.216], [9.069, 6.907, 8.316], [4.816, 9.271, 5.294], [9.716, 8.952, 10.175], [1.264, 7.706, 12.181], [6.454, 3.324, 11.706], [2.5, 8.381, 8.358], [2.096, 2.129, 6.694], [8.59, 2.023, 6.495], [2.678, 7.59, 11.456], [5.71, 4.23, 5.721], [5.738, 3.947, 8.986], [10.294, 7.095, 12.385], [6.018, 9.117, 11.555], [6.688, 0.25, 11.688], [7.663, 3.659, 12.704], [1.685, 7.072, 7.823], [0.053, 6.23, 6.084], [9.991, 10.393, 6.211], [1.025, 9.971, 6.437], [5.219, 4.37, 12.038], [6.66, 10.376, 8.673], [6.28, 5.552, 6.509], [3.852, 8.416, 7.477], [5.303, 1.534, 5.42], [3.381, 3.003, 6.268], [5.571, 2.79, 7.847], [1.128, 8.597, 5.608], [2.648, 1.648, 12.534], [5.718, 0.02, 5.868], [2.946, 6.941, 5.517], [7.166, 2.84, 17.35], [7.217, 0.189, 15.291], [7.16, 9.019, 21.289], [7.085, 5.343, 17.49], [10.637, 7.828, 17.205], [7.158, 3.772, 21.29], [1.869, 2.359, 19.202], [8.91, 3.446, 23.101], [8.91, 8.697, 23.102], [5.408, 4.886, 21.584], [3.693, 3.004, 17.638], [3.91, 0.29, 17.178], [10.597, 1.337, 18.98], [10.659, 9.02, 21.285], [1.916, 1.004, 23.049], [8.908, 10.135, 21.576], [1.809, 3.824, 17.693], [3.683, 1.394, 18.986], [8.879, 3.984, 17.74], [10.662, 1.045, 21.094], [5.41, 1.004, 23.048], [3.656, 3.773, 21.291], [6.071, 2.145, 14.93], [10.596, -0.074, 17.576], [5.41, 10.134, 21.576], [5.37, -0.064, 19.373], [1.907, 3.444, 23.109], [2.054, -0.14, 19.317], [8.964, 7.717, 19.207], [7.159, 6.296, 21.099], [3.658, 7.55, 22.68], [8.884, 5.181, 19.438], [3.658, 2.297, 22.676], [5.474, 3.968, 17.881], [10.659, 2.299, 22.677], [1.78, 4.586, 15.766], [1.756, 9.109, 17.683], [1.904, 8.697, 23.103], [1.909, 4.884, 21.583], [10.627, 6.603, 19.034], [4.094, 5.538, 17.221], [3.661, 1.05, 21.088], [1.844, 7.658, 19.203], [3.663, 6.647, 18.962], [5.405, 3.444, 23.104], [7.156, 6.634, 19.026], [5.41, 9.163, 17.711], [10.662, 3.769, 21.29], [8.902, 1.007, 23.046], [2.021, 5.122, 19.301], [1.915, 6.256, 23.052], [1.908, 10.136, 21.575], [7.137, 8.037, 17.552], [3.664, 6.3, 21.096], [3.657, 9.024, 21.294], [10.658, 6.296, 21.099], [8.911, 6.256, 23.054], [10.598, 5.282, 17.532], [7.181, 1.369, 18.998], [7.157, 1.046, 21.09], [5.41, 8.694, 23.102], [7.16, 7.548, 22.681], [1.989, 7.022, 15.074], [8.815, -0.062, 19.42], [10.659, 7.552, 22.678], [5.371, 5.175, 19.475], [5.376, 7.704, 19.247], [7.157, 2.299, 22.674], [8.911, 4.886, 21.581], [5.409, 6.253, 23.058], [10.592, 2.756, 17.452], [5.475, 2.481, 19.289], [6.6, 10.312, 13.398], [8.941, 4.509, 15.685], [10.886, 5.975, 15.521], [3.595, 5.857, 15.235], [3.055, 5.974, 11.515], [2.845, 1.931, 15.356], [4.079, 0.081, 14.353], [3.616, 8.168, 17.486], [10.106, 6.144, 13.661], [5.77, 9.23, 15.658], [5.048, 8.884, 13.648], [1.964, 9.862, 15.785], [8.874, 2.482, 19.231], [5.042, 7.008, 14.411], [4.153, 2.294, 13.844], [8.73, 1.532, 14.875], [8.912, 9.174, 17.656], [10.511, 10.481, 14.751], [7.827, 3.179, 14.64], [7.135, 0.137, 17.398], [7.152, 7.034, 15.516]]}, "run_times": ["melt and quench of 2 cells with the learned potential PET-MAD, 64 runs (165 atoms): 2,110 to 6,546 s each on 4 vCPUs (AMD EPYC, Intel Xeon).", "r²SCAN relaxation, 128 runs (165 atoms): 109 to 1,124 s each on 16 vCPUs (AMD EPYC, Intel Xeon).", "HSE06 single point, 4 runs (165 atoms): 453 to 757 s each on 16 vCPUs (AMD EPYC)."]}